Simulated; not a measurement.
{"series": "Al(C2H5)3* → Al(C2H5)2* + C2H5* on γ-TiAl(110)", "what_changes": "the layer that covers the face", "about": "These values are gathered from the members' own records, and the series may have further members that aren't given here. A pair of members is compared in the methods that have both. The methods disagree on it if two put it in opposite orders, each by more than any stated margin, and it's otherwise too close to tell if one is within that margin. Signs are counted likewise. A percentage is null where the mean size is within the margin. Agreement between methods doesn't show that they're right.", "quantities": [{"quantity": "the top above the free molecule, in eV", "methods_and_checks": ["Plane-wave PAW DFT. rev-vdW-DF2 made the structures and vibrations, from starts that learned potentials proposed, and r²SCAN+rVV10, optB88-vdW and RPBE are single points on those structures. optB88-vdW is close kin to rev-vdW-DF2, so their agreement shows little. RPBE has no dispersion, so it binds large fragments too weakly, to the slab and to each other. A star marks what is adsorbed. Energies are electronic, with no zero-point energy unless they say so. PET-MAD ran with D3 dispersion. A covered cell keeps its whole layer, and no barrier to getting through that is counted. Against 15 barriers of small molecules on Ru, Rh, Ir and NiAl, derived from measurements (three are those of functionals that match molecular beams, one of them RPBE), the mean absolute error was 0.41 eV (46% of the mean size) in rev-vdW-DF2, 0.50 (55%) in r²SCAN+rVV10, 0.35 (39%) in optB88-vdW and 0.16 (18%) in RPBE. On average rev-vdW-DF2 put the 7 from the gas 0.56 eV (77%) too low, the 5 splittings on the surface 0.29 eV (31%) too low and the 3 recombinations 0.28 eV (22%) too high. In rev-vdW-DF2, 29 differences between them of over 0.2 eV (0.87 on average) were 58% off, and 86% had the right sign. So rev-vdW-DF2 missed our pass mark (0.2 eV and 25%, with differences under 50% off and 85% right in sign). RPBE met it. Trends between faces are barely tested. No measured case had a halogen, a precursor or a large ligand, or was on Mo or a silicide. That check is of clean faces. Among spectators only two values were checked, water's binding among O on Ru and CO's barrier to burning among O on Rh (with 0.44 of a layer, against the measured 0.5), and the mean absolute error was 0.18 eV (20% of the mean size) in rev-vdW-DF2, 0.33 (37%) in r²SCAN+rVV10, 0.18 (21%) in optB88-vdW and 0.27 (30%) in RPBE. These are too few for a pass."], "members": [{"member": "none", "rev-vdW-DF2": -1.12, "r²SCAN+rVV10": -1.31, "optB88-vdW": -1.11, "RPBE": 0.13}, {"member": "CH3CH(CH3)O*, 4 in the cell, or 2.9 a nm²", "note": "Its own record lists doubts.", "rev-vdW-DF2": -0.88, "r²SCAN+rVV10": -1.08, "optB88-vdW": -1.06, "RPBE": 1.4}, {"member": "N(CH3)2*, 5 in the cell, or 3.7 a nm²", "note": "Its own record lists doubts. ", "rev-vdW-DF2": 0.15, "r²SCAN+rVV10": 0.04, "optB88-vdW": -0.08, "RPBE": 2.13}, {"member": "C2H5*, 9 in the cell, or 6.6 a nm²", "note": "Its own record lists doubts. ", "rev-vdW-DF2": 2.42, "r²SCAN+rVV10": 2.18, "optB88-vdW": 2.5, "RPBE": 5.55}, {"member": "I*, 9 in the cell, or 6.6 a nm²", "note": "On the lowest proposed path DFT couldn't converge this step's saddle, so the barrier is only an estimate, which may be too high or too low. Its own record lists doubts.", "rev-vdW-DF2": 0.65, "r²SCAN+rVV10": 0.72, "optB88-vdW": 0.55, "RPBE": 2.47}, {"member": "Br*, 10 in the cell, or 7.3 a nm²", "note": "The saddle's mode hardly changes the reacting Al–C distance, so it's mainly another motion, such as a turn, a slide or an approach to the slab. Its own record lists doubts. ", "r²SCAN+rVV10": -0.87, "optB88-vdW": -1.07, "RPBE": 0.45}, {"member": "CH3*, 12 in the cell, or 8.8 a nm²", "note": "Its own record lists doubts. ", "rev-vdW-DF2": 0.57, "r²SCAN+rVV10": 0.26, "optB88-vdW": 0.81, "RPBE": 3.59}, {"member": "Cl*, 12 in the cell, or 8.8 a nm²", "note": "Its own record lists doubts. ", "r²SCAN+rVV10": -0.28, "optB88-vdW": -0.45, "RPBE": 1.01}, {"member": "Al*, 24 in the cell, or 17.5 a nm²", "note": "In DFT a rough band between a minimum of the reactants and one of the products showed no saddle above both, so the top is the highest minimum on it. Its own record lists doubts.", "rev-vdW-DF2": -1.02, "r²SCAN+rVV10": -1.13, "optB88-vdW": -1.09, "RPBE": 0.07}, {"member": "F*, 24 in the cell, or 17.5 a nm²", "note": "Its own record lists doubts. ", "rev-vdW-DF2": -0.32, "r²SCAN+rVV10": -0.43, "optB88-vdW": -0.58, "RPBE": 0.79}, {"member": "Ti*, 26 in the cell, or 19.0 a nm²", "note": "On the lowest proposed path DFT couldn't converge this step's saddle, so the barrier is only an estimate, which may be too high or too low. Its own record lists doubts. ", "r²SCAN+rVV10": -4.43, "optB88-vdW": -3.82, "RPBE": -2.13}]}]}